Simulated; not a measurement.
{"step": "H2* + F* → HF* + H*", "covered_by": "I*, 6 in the cell, or 5.9 a nm²", "face": "Ru(0001)", "about": "Part of a network of reactions for the thermal atomic layer deposition of Ru on itself. The slab was cut from the crystal at rev-vdW-DF2's lattice (a = 2.711, c = 4.276 Å), and is 6.4 Å thick, with its lowest 50% of atoms held. In rev-vdW-DF2's tests of this slab with Cl, CO and an adatom, a finer k-mesh than the energies' moved an energy of adsorption by up to 0.01 eV (0.5%), a wider cell (where the site was the same) by 0.01 eV (0.6%), and more held layers by 0.07 eV (3.3%), where the percentages are of those energies' mean size.", "method": "Plane-wave PAW DFT in our DFT code. rev-vdW-DF2 made the structures and vibrations, from starts that learned potentials proposed, and r²SCAN+rVV10, optB88-vdW and RPBE are single points on those structures. optB88-vdW is close kin to rev-vdW-DF2, so their agreement shows little. RPBE has no dispersion, so it binds large fragments too weakly, to the slab and to each other. A star marks what is adsorbed. Energies are electronic, with no zero-point energy unless they say so. PET-MAD ran with D3 dispersion. The slab is Ru64, with its lowest 32 atoms held, in a cell of 1.02 nm² by 22.5 Å, with a dipole correction. Its k-mesh is 2×2 shifted for structures and 3×3 shifted for energies, which are extrapolated from a Gaussian smearing of 0.2 eV. Each energy had a search for lower electronic states. rev-vdW-DF2's also tested for a magnet, and the other methods have spin only where it found one. In a bond or a structure the slab's atoms are marked (s) and the layer's (l), and z is from the slab's highest atom under the layer alone. Atoms count as bonded within 1.22 times the sum of their covalent radii plus 0.1 Å, and hollows of different stacking aren't told apart. Wavenumbers are with the slab held still, so by the reduced mass the stretch of a bond to one of its atoms is too low, by up to about half where that atom is much the lighter. The layer is held still too, so the stretch of a heavy atom's bond to one of its light atoms can be several times too low. The layer's copies are spectators, and whatever the equation names is added to them. Every structure has that same count, which stay whole on the slab but are arranged anew, and its energy is taken against the layer alone, as its own search arranged it, which needn't be the lowest way. What is added can squeeze the spectators into the rest of a small cell, which can cost more than on a wide face at this coverage. Only a metal atom that is added, bare or in a complex, may bond to spectators, and not if one of its ligands is their like. Any other bond to one counts as another species, and so as another step. Whether such a layer would form, or last at a process's temperature, isn't tested here. Each reactant and product is at its lowest found, in a cell of its own with the whole layer. But H2* was sought by landing the free molecule, so a lower form may lie behind a barrier. A path may pass through such a form, and the values still count from the given one.", "the_layer_alone_in_rev-vdW-DF2": {"copies_by_their_bonds": {"I to 3 Ru": 6}}, "search": "The learned potential PET-MAD began 18 scans and 40 guesses with the bonds half made, tried tops in 64 further arrangements of the spectators, and refined the lowest. DFT tried 3 of its lowest paths, and a lower one may exist. Moves between sites, of the spectators too, are taken to be faster than the step.", "known_errors": ["Against 15 barriers of small molecules on Ru, Rh, Ir and NiAl, derived from measurements (three are those of functionals that match molecular beams, one of them RPBE), the mean absolute error was 0.41 eV (46% of the mean size) in rev-vdW-DF2, 0.50 (55%) in r²SCAN+rVV10, 0.35 (39%) in optB88-vdW and 0.16 (18%) in RPBE. On average rev-vdW-DF2 put the 7 from the gas 0.56 eV (77%) too low, the 5 splittings on the surface 0.29 eV (31%) too low and the 3 recombinations 0.28 eV (22%) too high. In rev-vdW-DF2, 29 differences between them of over 0.2 eV (0.87 on average) were 58% off, and 86% had the right sign. So rev-vdW-DF2 missed our pass mark (0.2 eV and 25%, with differences under 50% off and 85% right in sign). RPBE met it. Trends between faces are barely tested. No measured case had a halogen, a precursor or a large ligand, or was on Mo or a silicide.", "That check is of clean faces. Among spectators only two values were checked, water's binding among O on Ru and CO's barrier to burning among O on Rh (with 0.44 of a layer, against the measured 0.5), and the mean absolute error was 0.18 eV (20% of the mean size) in rev-vdW-DF2, 0.33 (37%) in r²SCAN+rVV10, 0.18 (21%) in optB88-vdW and 0.27 (30%) in RPBE. These are too few for a pass.", "A lower arrangement may exist. A fragment that is no step's reactant has seldom had such a start.", "Of 161 random states and tops on covered faces, a search twice as long from another seed found one lower by over 0.1 eV for 29 (18%), by 1.12 eV at most, and only a higher one for 25. It found one for 1 of the 2 that had none.", "In 14 random cases with no spin in the narrower cells, VASP's r²SCAN+rVV10 gave the saddles' heights over their two ends within 0.008 eV of this program's on average (1.0% of their mean size), and 0.04 eV at worst."], "outcome": "The top is a saddle that was converged on DFT's forces, with a negative curvature along its mode. DFT relaxations from its two sides gave the structures before and after it. Those could stop at 0.05 eV/Å, so either may be a shelf and no true minimum.", "top_above_the_reactants_eV": {"covered": {"rev-vdW-DF2": 0.92, "r²SCAN+rVV10": 1.03, "optB88-vdW": 0.9, "RPBE": 0.91, "range": "0.13 eV, 14% of their mean size (0.13 eV without RPBE)"}, "clean": {"rev-vdW-DF2": 0.42, "r²SCAN+rVV10": 0.52, "optB88-vdW": 0.42, "RPBE": 0.35}}, "top_above_the_products_eV": {"covered": {"rev-vdW-DF2": 0.67, "r²SCAN+rVV10": 0.76, "optB88-vdW": 0.62, "RPBE": 0.79, "range": "0.17 eV, 24% of their mean size (0.14 eV without RPBE)"}, "clean": {"rev-vdW-DF2": 0.34, "r²SCAN+rVV10": 0.34, "optB88-vdW": 0.31, "RPBE": 0.44}}, "reaction_energy_eV": {"covered": {"rev-vdW-DF2": 0.25, "r²SCAN+rVV10": 0.26, "optB88-vdW": 0.28, "RPBE": 0.11, "range": "0.17 eV, 76% of their mean size (0.03 eV without RPBE)", "signs": "agree"}, "clean": {"rev-vdW-DF2": 0.08, "r²SCAN+rVV10": 0.18, "optB88-vdW": 0.11, "RPBE": -0.09}}, "rise_of_the_top_from_the_clean_face_eV": {"rev-vdW-DF2": 0.48, "r²SCAN+rVV10": 0.54, "optB88-vdW": 0.44, "RPBE": 0.63, "range": "0.19 eV, 36% of their mean size (0.10 eV without RPBE)", "signs": "agree"}, "rates": {"about": "By transition-state theory, at kT/h over the highest in free energy of the top and the two sides, with no tunnelling, diffusion or count of equivalent paths. Where two fragments meet, a constant is per site, and is to be multiplied by both coverages. The adsorbate's atoms vibrate harmonically on a rigid slab, with imaginary modes and those under 50 cm⁻¹ raised to that, which understates the entropy of what is loosely bound. They leave out the layer's own vibrations and the entropy of its arrangements.", "°C": [200, 300, 400], "forward": {"rev-vdW-DF2_zero_point_change_to_the_top_eV": -0.03, "rev-vdW-DF2_prefactor_over_the_top_at_300_°C_per_s": "1.2e+12", "log10_rate_constant_per_s": {"rev-vdW-DF2": [2.6, 4.2, 5.4], "r²SCAN+rVV10": [1.4, 3.3, 4.6], "optB88-vdW": [2.7, 4.3, 5.5], "RPBE": [2.7, 4.3, 5.4], "range": [1.3, 1.0, 0.9], "range_without_RPBE": [1.3, 1.0, 0.9]}}, "backward": {"rev-vdW-DF2_zero_point_change_to_the_top_eV": -0.07, "rev-vdW-DF2_prefactor_over_the_top_at_300_°C_per_s": "1.5e+12", "log10_rate_constant_per_s": {"rev-vdW-DF2": [5.8, 6.9, 7.7], "r²SCAN+rVV10": [4.8, 6.1, 7.0], "optB88-vdW": [6.3, 7.3, 8.1], "RPBE": [4.5, 5.8, 6.8], "range": [1.8, 1.5, 1.3], "range_without_RPBE": [1.5, 1.2, 1.1]}}}, "in_rev-vdW-DF2": {"apart": {"H2*": "H to 1 Ru (×2)", "F*": "F to 1 Ru", "HF*": "no bond to the slab", "H*": "H to 3 Ru"}, "along_the_path": {"before": {"eV_against_the_top_on_the_structures_mesh": -0.23, "parting_H1–H2_Å": 0.86, "forming_H1–F3_Å": 2.19, "bonded": "H to 1 Ru (×2); F to 1 Ru"}, "top": {"eV_against_the_top_on_the_structures_mesh": 0.0, "parting_H1–H2_Å": 0.99, "forming_H1–F3_Å": 1.26, "bonded": "H to 1 Ru; F to 1 Ru"}, "after": {"eV_against_the_top_on_the_structures_mesh": -0.09, "parting_H1–H2_Å": 1.32, "forming_H1–F3_Å": 1.0, "bonded": "H to 1 Ru; F to 1 Ru"}}, "at_the_top": {"bonds_to_the_slab_Å": {"H2–Ru(s)": [1.74], "F3–Ru(s)": [2.15]}, "own_bonds_Å": {"H1–H2": 0.99, "H1–F3": 1.26}, "bader_charge_e": -0.52, "bader_charges_e": {"H1": 0.41, "H2": -0.26, "F3": -0.68}, "work_function_eV": {"the_layer_alone": 4.43, "with_it": 4.72}, "wavenumbers_cm-1": "728i 128 198 394 413 869 902 1551 1672", "to_the_nearest_spectators_Å": ["H2–I(l) 3.00", "H2–I(l) 3.11", "F3–I(l) 3.47"], "structure_Å": "H1 0.00 0.00 1.79; H2 -0.56 -0.81 1.70; F3 0.66 1.03 2.08; Ru(s) -0.62 -0.96 -0.03; Ru(s) 0.73 1.35 -0.04; I(l) -0.52 -3.75 2.27; I(l) -3.52 -1.02 2.65; I(l) -2.33 2.79 2.24"}}, "doubts": ["Some of these results are doubtful; see the notes after them."], "notes_on_the_results": {"doubts": ["On PET-MAD 9 of 40 starts of H2* on the clean face broke up, so it may split as it lands. Its state is only the lowest that stayed whole."]}, "run_times": ["a search for a fragment's layers with the learned potential PET-MAD (74 atoms): 681 s on 16 vCPUs (AMD EPYC).", "anneals by molecular dynamics, and relaxations with a learned potential, and not DFT (70 atoms): 118 s on one shared H100.", "relaxations with a learned potential, and not DFT (70 atoms): 1 s on one shared H100.", "rev-vdW-DF2 relaxation of a slab in our DFT code, 4 runs (70 atoms): 32 to 42 s each on 16 vCPUs (AMD EPYC).", "rev-vdW-DF2 single point on a slab in our DFT code, with a search for lower electronic states, 3 runs (70 to 73 atoms): 19 to 340 s each on 16 vCPUs (AMD EPYC).", "a search for a fragment's poses with the learned potential PET-MAD (66 atoms): 158 s on 16 vCPUs (AMD EPYC).", "a search for a step's saddles with the learned potential PET-MAD, 2 runs (67 to 73 atoms): 1,416 to 1,500 s each on 16 vCPUs (AMD EPYC, Intel Xeon).", "a search for a fragment's poses among spectators with the learned potential PET-MAD (72 atoms): 516 s on 16 vCPUs (Intel Xeon).", "rev-vdW-DF2 search for a saddle and its ends in our DFT code, with the learned potential PET-MAD choosing the steps (73 atoms): 845 s on 16 vCPUs (Intel Xeon).", "r²SCAN+rVV10 single point on a slab in our DFT code, with a search for lower electronic states, 2 runs (70 to 73 atoms): 115 to 120 s each on 16 vCPUs (AMD EPYC).", "optB88-vdW single point on a slab in our DFT code, with a search for lower electronic states, 2 runs (70 to 73 atoms): 55 to 105 s each on 16 vCPUs (AMD EPYC, Intel Xeon).", "RPBE single point on a slab in our DFT code, with a search for lower electronic states, 2 runs (70 to 73 atoms): 33 to 43 s each on 16 vCPUs (AMD EPYC).", "rev-vdW-DF2 force constants of an adsorbate by finite differences in our DFT code (73 atoms): 941 s on 16 vCPUs (Intel Xeon)."]}